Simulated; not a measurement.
{"formula": "Na3PaHf2S6", "space_group": "C2/m", "property": "magnetic ground state among collinear orders", "method": {"name": "r²SCAN", "program": "dft", "known_error": "On compounds of Ce, Yb and the actinides in our tests, it told rightly whether a magnet has a net moment or is an antiferromagnet in 29 of 41, and gave moments to 30 of 43 that have no magnetic order. Its competing phases and elements may have used any of our builds. Put on one zero, their energies agreed within 0.13 meV per atom in nine of ten, but about one magnetic run in fifty ended in another state."}, "notes": ["The moments are spins alone, and a site's is that within a sphere whose radius is about 0.4 of its atom's shortest bond.", "The values with spin–orbit coupling rest on a further run, with no atom moved and the spins started along c. All the others leave it out.", "Few compounds of Pa have been made, so a missing competing phase is likelier than usual.", "A partly filled 5f shell has several states in r²SCAN, and a calculation can end in one that is up to 0.1 eV per atom above the lowest, with another gap and another ranking of the magnetic orders. In our tests, r²SCAN's volumes for metals with moments on uranium, plutonium or americium ran from 6% too small to 15% too large.", "DFT can miss strong correlation in the 5f bands of protactinium, so the real states at the Fermi level may be quite different.", "r²SCAN can give a metal moments that are too large, or that the real one lacks, and can choose the wrong order."], "caution": "Some of these results are doubtful; see the notes after them.", "structure": {"cell": {"a": 6.469, "b": 11.195, "c": 7.121, "beta": 107.65}, "sites": [["Na", "2a", 0, 0, 0], ["Na", "4g", 0, 0.3367, 0], ["Pa", "2d", 0, 0.5, 0.5], ["Hf", "4h", 0, 0.1694, 0.5], ["S", "4i", 0.2263, 0, 0.7257], ["S", "8j", 0.2509, 0.3261, 0.728]], "relaxed_in": "r²SCAN", "starting_structure": "a calculated one from the Alexandria database"}, "values": {"magnetic_order": "antiferromagnetic", "kind_of_order_is_decided_in_this_method": true, "net_moment_μB_per_formula_unit": 0.0, "site_moments_μB": {"Pa": [0.8, -0.8], "Hf": [0.21, -0.21]}, "with_spin_orbit": {"sizes_of_spin_moments_μB": {"Pa": 0.67, "Hf": 0.2}}, "without_it_on_the_same_k_points": {"sizes_of_spin_moments_μB": {"Pa": 0.8, "Hf": 0.22}}, "list_of_orders": [{"order": "the ground state's order (spins opposed in 2/3 of the Pa–Pa pairs at 6.46 Å and none at 7.12 Å)", "energy_meV_per_magnetic_atom": -11.1}, {"order": "spins opposed in 2/3 of the Pa–Pa pairs at 6.46 Å and all at 7.12 Å", "energy_meV_per_magnetic_atom": -5.5}, {"order": "parallel spins", "energy_meV_per_magnetic_atom": 0}, {"order": "spins opposed in none of the Pa–Pa pairs at 6.46 Å and all at 7.12 Å", "energy_meV_per_magnetic_atom": 7.7}]}, "ground_state": {"method": "r²SCAN", "program": "dft", "energy_above_hull_meV_per_atom": 62}, "notes_on_the_results": {"notes": ["By their coarse meshes of k-points, the list's energies can be several meV off.", "The moments on protactinium are the spins alone, without the orbital moment, which opposes the spin and is usually as large or larger. The real moments on protactinium, and their order, may be quite different, and in many such metals they vanish.", "Spins are opposed in 2/3 of the Pa–Pa pairs at 6.47 Å and in none at 7.12 Å. The spins form alternating (110) layers, 5.4 Å apart.", "This is the lowest state found from seven collinear starts. The list's distances and energies, per Pa, are from rougher runs with fewer k-points, on the structure relaxed from parallel spins. With the two compared states relaxed and with the full k-points, this state lies 16.3 meV per Pa below parallel spins. The list leaves out further states, from −0.8 up.", "In its magnetic order, a distortion shifts atoms by up to 0.04 Å, which is averaged out in the structure that is given."]}}